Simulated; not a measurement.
{"formula": "AgP2", "space_group": "C2/m", "property": "orbital make-up of the electronic states", "method": {"name": "r²SCAN, with Löwdin's projections of the states", "program": "our DFT code", "known_error": "In our tests on 61 crystals, our DFT code and VASP agreed within 0.05 eV on a centre and 1 point on a share nine times in ten, but another choice of orbitals often changes a share by 10 to 60% of itself, and typically moves a centre by 0.1 eV, or by 0.3 for an early metal's d and 0.7 for a metal's p."}, "notes": ["Our DFT code projects the states on free atoms' orbitals, made orthogonal by Löwdin's method, and our own script averages over energy, so counts and shares are approximate.", "A shell's centre is the mean energy of the middle 80% of its filled states, over all its element's atoms, and its marks are the means around their 10% and 90% points. Its count includes its share of the bonds, so a formally empty shell has one too.", "Energies are from the Fermi level, and states are counted down to −12 eV, or −17 for P 3p. A shell may have gaps between its marks, so its centre is a mean and needn't be a level. Weight in a distant band can pull a mark far out, and the centre too.", "Densities of states are of both spins, and are converged to about 5%, except beside narrow peaks and in dips. Those at the Fermi level are averaged over about 0.1 eV, so beside a steep edge they take in its tail.", "The rest of the states lies in shells that aren't named, such as most elements' outer s, or in no orbital, as between the atoms. Most metals' empty p shells aren't projected on, so their neighbours' counts and shares take in part of that weight."], "caution": "The crystal's structure or ground state is in some doubt; see the notes after the results.", "structure": {"cell": {"a": 13.272, "b": 3.296, "c": 5.027, "beta": 95.62}, "sites": [["Ag", "4i", 0.1727, 0, 0.3491], ["P", "4i", 0.1323, 0, 0.8346], ["P", "4i", 0.4814, 0, 0.2106]], "relaxed_in": "r²SCAN", "starting_structure": "a calculated one from the Alexandria database"}, "values": {"filled_shells": {"Ag 4d": {"electrons_per_atom": 9.8, "centre_eV": -4.73, "lower_mark_eV": -5.8, "upper_mark_eV": -3.5}, "P 3p": {"electrons_per_atom": 3.5, "centre_eV": -4.57, "lower_mark_eV": -10.2, "upper_mark_eV": -1.4}}, "states_at_the_fermi_level_per_eV_per_atom": 0.051, "mean_states_per_eV_per_atom_in_ranges_from_the_fermi_level": {"−1.5 to 0 eV": 0.24, "−0.3 to 0 eV": 0.051, "0 to 0.3 eV": 0.049, "0 to 1.5 eV": 0.21}, "shares_at_the_fermi_level_percent": {"P 3p": 54, "Ag 4d": 10, "the rest": 36}, "states_at_the_fermi_level_per_eV_per_atom_of_its_element": {"Ag 4d": 0.014, "P 3p": 0.041}}, "ground_state": {"method": "r²SCAN", "program": "our DFT code", "energy_above_hull_meV_per_atom": 84, "magnetic_order": "none"}, "notes_on_the_results": {"notes": ["Within 1.5 eV of the Fermi level the density of states, per eV and atom and averaged over about 0.1 eV, is highest (0.53) at the lower end of that range. Within 1.5 eV of the Fermi level it is lowest (0.040) at +0.10 eV.", "The remaining notes are on the crystal's structure and ground state.", "Another structure of this formula, a measured one (COD 1509504) in space group P2_1/c, lies 83 meV per atom below the crystal."]}, "run_times": {"this_property": ["Our DFT code, r²SCAN single point with density of states (6 atoms, 847 k-points, 5,733-point k-mesh for the density of states): 51 s on 16 vCPUs (Intel Xeon)."]}}